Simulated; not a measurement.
{"formula": "Cu2(HF)2(HF2)F2", "space_group": "C2/c", "property": "magnetic ordering temperature, exchange couplings and magnons", "method": {"name": "r²SCAN+U (U = 3 eV on Cu) fit to collinear orders' energies, with a classical Monte Carlo", "program": "The DFT code and UppASD 6.0.2", "known_error": "Our tests had too few crystals with such spins to give its error."}, "notes": ["These values belong to the calculated collinear order, which may well not be the real one, and another order would have others.", "The couplings are from the energies of collinear orders, with the relaxed crystal held. 24 runs were made, in cells of up to 44 atoms. The k-meshes have 42 to 75 points.", "The Curie–Weiss temperature is much rougher than an ordering temperature, and can have the wrong sign where couplings compete.", "With the same couplings, quantum spins S would have mean-field and Curie–Weiss temperatures (S + 1)/S times as large as these classical ones.", "With a U the couplings and magnons may still be too strong. Classical spins order too low, which can hide that in the temperature.", "The remaining notes are on the crystal's structure and ground state.", "In our tests on five chlorides and bromides, the gap in r²SCAN with a U was up to 1.5 eV too narrow. We have tested no fluoride, whose gap may be several eV too narrow.", "r²SCAN+U can choose the wrong magnetic order, or give one to a crystal that really has none."], "caution": "The crystal's structure or ground state is in some doubt; see the notes after the results.", "values": {"curie_temperature_K": null}, "structure": {"cell": {"a": 9.904, "b": 5.72, "c": 10.063, "beta": 116.7}, "sites": [["Cu", "8f", 0.0772, 0.2465, 0.0031], ["H", "4e", 0, 0.478, 0.25], ["H", "8f", 0.1679, 0.0796, 0.7599], ["F", "8f", 0.0035, 0.4796, 0.3643], ["F", "8f", 0.1102, 0.0479, 0.6233], ["F", "8f", 0.2113, 0.1116, 0.8747]], "relaxed_in": "r²SCAN+U (U = 3 eV on Cu)", "starting_structure": "a calculated one from the Alexandria database"}, "ground_state": {"method": "r²SCAN+U", "program": "dft", "energy_above_hull_meV_per_atom": 66, "magnetic_order": "ferromagnetic", "kind_of_order_is_decided_in_this_method": false}, "notes_on_the_results": {"notes": ["Without a U, this fit gave KCuF₃ five times its measured temperature, so with spins on Cu none of the figures below is given as a value.", "They are fitted to E = −Σ J e·e over pairs of unit vectors, so a positive J favours parallel spins. There are 15 couplings, out to 7.3 Å, which take in those of longer bonds. Of the couplings, 8 are too small to tell from none, and taken as none. The fit has no separate term for 2 bonds within that reach, the shortest at 6.65 Å, so their couplings are either missing or taken in by others. The fit misses the energies by 0.54 meV per spin, where those energies span 57 meV per spin. With only 7 of the couplings it misses by 1.3, so the others may be standing in for something else, and the results are rough. The spins are Cu 0.5 μB, by the orders' net moments.", "The chief couplings in meV, each with the first atom's number of such neighbours: Cu–Cu +51.1 (1 at 3.19 Å), +0.9 (1 at 3.27 Å), +0.6 (1 at 3.45 Å), +2.7 (1 at 4.61 Å), −0.32 (2 at 5.24 Å), +0.7 (2 at 5.41 Å), −1.1 (2 at 5.77 Å).", "All of one atom's couplings add up to: Cu +53.7 meV.", "In the model this order is stable against every small turn, so no spiral, canting or other order lies lower.", "In a classical Monte Carlo (UppASD) it orders at 14 K, against 208 K in mean field. The Curie–Weiss temperature is +208 K for these classical spins.", "Magnons, by UppASD's linear spin-wave theory without anisotropy: their band is 453 meV wide, and the stiffness D of ħω = Dq² is 50 meV Å², the geometric mean of three principal values that run from 31 to 76. That is an exchange stiffness A of 0.16 pJ/m.", "The remaining notes are on the crystal's structure and ground state.", "The lowest calculated mixture of competing phases rests on the fitted energy of Cu, with which that metal's compounds are usually off by 0.1 eV for each of its atoms, and seldom by over 0.3. Alloys and other metal-rich compounds of Cu are left out in r²SCAN+U, and one of them might lower the mixture.", "The magnetic order is undecided, since the lowest states are too close to rank with confidence."]}, "run_times": {"this_property": ["r²SCAN+U single point, 24 runs (spin-polarised): from 14 s to 93 s (both of those: 44 atoms, 45 k-points) on 16 vCPUs, summing to 16 min.", "UppASD, classical Heisenberg Monte Carlo temperature scan with the model's ground state and spin waves (4 spins and 20 couplings per cell, supercells of some thousands of spins): 18 s on 16 vCPUs (AMD EPYC).", "Together these used 4.4 vCPU-hours."]}}